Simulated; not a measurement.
{"formula": "Y2IrPt3Si4", "space_group": "P-4m2", "property": "relaxed structure and formation energy", "method": {"name": "r²SCAN", "program": "dft", "known_error": "On alloys and other crystals with few anions or none in our tests, it missed measured formation enthalpies by 0.05 eV per atom and volumes by 1.5% on average. Its competing phases and elements may have used any of our builds. Put on one zero, their energies agreed within 0.13 meV per atom in nine of ten, but about one magnetic run in fifty ended in another state."}, "notes": ["A learned potential took the relaxation's first steps, and DFT finished it. No distortion of lower symmetry was looked for, except any that an order of spins or orbitals brings, so the crystal may be unstable against one.", "The values with spin–orbit coupling rest on a further run, with no atom moved. All the others leave it out.", "The hull is built from a list of measured and predicted phases of these elements, in the same method. Most of those were relaxed by a learned potential and then loosely by DFT, which in a few left the potential's cell as it was.", "In our tests the cohesive energies of 22 transition metals missed by 0.4 eV per atom on average, and a compound carries its elements' errors in proportion.", "The states at the Fermi level are averaged over about 0.1 eV.", "A label such as Pt1 counts that element's sites, in the structure's order.", "The formation energy is relative to hcp Y (ferromagnetic in r²SCAN, unlike the real metal; the moments lower that metal by about 40 meV per Y atom), fcc Ir, fcc Pt and diamond Si.", "Our list of phases has no other structure of this formula, so none was compared."], "values": {"formation_energy_eV_per_atom": -1.173, "energy_above_hull_meV_per_atom": 10, "cohesive_energy_eV_per_atom": 6.28, "band_gap_eV": 0.0, "states_at_fermi_level_per_eV_per_atom": 0.37, "unenhanced_sommerfeld_coefficient_mJ_per_K2_per_mol_of_atoms": 0.88, "density_g_per_cm3": 10.52, "volume_Å3_per_atom": 16.85, "magnetic_order": "none", "formation_energy_with_spin_orbit_eV_per_atom": -1.164, "band_gap_with_spin_orbit_eV": 0.0, "states_at_fermi_level_with_spin_orbit_per_eV_per_atom": 0.38, "dimensions_of_bonding": 3, "is_polar": false, "nearest_neighbours_Å": {"Pt–Si": 2.39, "Ir–Si": 2.46, "Y–Si": 3.12}, "neighbours": {"Y": "8 Si (4 at 3.12 and 4 at 3.24 Å), 6 Pt (4 at 3.14 and 2 at 3.26 Å) and 2 Ir at 3.26 Å", "Ir": "4 Si at 2.46 Å, 4 Pt at 2.89 Å and 4 Y at 3.26 Å", "Pt1": "4 Si at 2.46 Å, 4 Ir at 2.89 Å and 4 Y at 3.26 Å", "Pt2": "5 Si (1 at 2.39 and 4 at 2.42 Å) and 4 Y at 3.14 Å", "Si1 and Si2": "4 Pt at 2.42 Å, 4 Si at 2.89 Å and 4 Y at 3.24 Å", "Si3": "3 Pt (1 at 2.39 and 2 at 2.46 Å), 2 Ir at 2.46 Å and 4 Y at 3.12 Å"}, "shortest_distances_of_other_pairs_Å": {"Pt–Pt": 3.88}, "lowest_mixture_of_other_formulas": [{"formula": "YPt2Si2", "space_group": "P4/nmm", "share_of_atoms": 0.5, "formation_energy_eV_per_atom": -1.167, "structure_is_from": "the Materials Project"}, {"formula": "YIrPtSi2", "space_group": "P4/nmm", "share_of_atoms": 0.5, "formation_energy_eV_per_atom": -1.198, "structure_is_from": "OQMD"}], "energy_above_that_mixture_meV_per_atom": 10}, "structure": {"cell": {"a": 4.085, "c": 10.099}, "sites": [["Y", "2g", 0, 0.5, 0.2511], ["Ir", "1a", 0, 0, 0], ["Pt", "1b", 0.5, 0.5, 0], ["Pt", "2g", 0, 0.5, 0.6279], ["Si", "1c", 0.5, 0.5, 0.5], ["Si", "1d", 0, 0, 0.5], ["Si", "2g", 0, 0.5, 0.8648]], "relaxed_in": "r²SCAN", "before_relaxation": {"source": "a calculated one from the Alexandria database", "space_group": "P-4m2", "cell": {"a": 4.114, "c": 10.117}, "sites": [["Y", "2g", 0, 0.5, 0.2514], ["Ir", "1a", 0, 0, 0], ["Pt", "1b", 0.5, 0.5, 0], ["Pt", "2g", 0, 0.5, 0.6272], ["Si", "1c", 0.5, 0.5, 0.5], ["Si", "1d", 0, 0, 0.5], ["Si", "2g", 0, 0.5, 0.8641]]}}, "notes_on_the_results": {"notes": ["No lower state came from starting with parallel spins."]}, "run_times": {"relaxation_and_ground_state": ["The learned potential PET-MAD, first guess at the structure, which DFT may not use (10 atoms): 10 s on 4 vCPUs (Intel Xeon).", "r²SCAN single point, 5 runs (10 atoms): from 10 s (196 k-points, light settings) to 25 s (576 k-points) on 4 vCPUs (AMD EPYC), summing to 82 s.", "r²SCAN relaxation (10 atoms, 256 k-points, 5 steps): 12 s on 16 vCPUs (AMD EPYC).", "r²SCAN single point with band energies (10 atoms, 256 k-points, bands at 148 k-points): 12 s on 16 vCPUs (AMD EPYC).", "r²SCAN single point with density of states (10 atoms, 147 k-points, 1,176-point k-mesh for the density of states): 18 s on 4 vCPUs (AMD EPYC).", "r²SCAN+SOC single point with density of states (10 atoms, 147 k-points, 1,176-point k-mesh for the density of states): 20 s on 16 vCPUs (AMD EPYC).", "Together these used 19 vCPU-minutes."]}}